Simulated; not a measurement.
{"formula": "CmV(PO4)2", "space_group": "C2", "property": "altermagnetism and spin splitting", "method": {"name": "r²SCAN+U (U = 1 eV on V)", "program": "dft", "known_error": "Its classing of a given order agreed with a second analysis for all 137 antiferromagnets in our tests, so it is as sure as the calculated order and structure."}, "notes": ["These values belong to the calculated collinear order, which may well not be the real one, and another order would have others.", "In the calculated order, spins are opposed in all of the Cm–V pairs at 3.57 Å and in all of the Cm–Cm pairs at 4.72 Å. The real crystal's pattern can be another.", "The values leave out spin–orbit coupling.", "The remaining notes are on the crystal's structure and ground state.", "Nearly all the compounds of Cm from which the hull is built are copies of like elements' compounds, so a missing competing phase is likelier than usual.", "In our tests on oxides, the gap in r²SCAN with a U missed measured ones by 0.5 eV on average, and was about as often too wide as too narrow.", "r²SCAN+U can choose the wrong magnetic order, or give one to a crystal that really has none."], "caution": "The crystal's structure or ground state is in some doubt; see the notes after the results.", "values": {"is_altermagnet": false, "largest_spin_moment_within_a_sphere_μB": 6.5}, "structure": {"cell": {"a": 7.857, "b": 5.233, "c": 7.129, "beta": 92.96}, "sites": [["Cm", "2a", 0, 0, 0], ["V", "2b", 0, 0.951, 0.5], ["P", "4c", 0.1334, 0.445, 0.2738], ["O", "4c", 0.0048, 0.222, 0.2952], ["O", "4c", 0.041, 0.7061, 0.27], ["O", "4c", 0.2071, 0.3941, 0.0811], ["O", "4c", 0.2399, 0.9365, 0.5591]], "relaxed_in": "r²SCAN+U (U = 1 eV on V)", "starting_structure": "a guess, made by putting other elements into another crystal's structure, with its cell estimated from like compounds, by learned potentials and a fit to DFT's volumes"}, "ground_state": {"method": "r²SCAN+U", "program": "dft", "energy_above_hull_meV_per_atom": 26, "magnetic_order": "antiferromagnetic", "kind_of_order_is_decided_in_this_method": false}, "notes_on_the_results": {"notes": ["It isn't an altermagnet, since a translation takes one spin's atoms to the other's, which makes the two spins' bands the same at every k-point. None of the orders that were searched is one.", "The remaining notes are on the crystal's structure and ground state.", "The magnetic order is undecided, since the lowest states are too close to rank with confidence.", "The gap depends on the order: in r²SCAN+U and on the same k-points, another state, with a net moment of 5.0 μB per formula unit, has a gap that is 0.06 eV narrower."]}}